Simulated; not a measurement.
{"fragment": "Ti(CH3)Cl2", "formula": "TiCH3Cl2", "face": "C54-TiSi₂(131)", "about": "Part of a network of reactions for the thermal atomic layer deposition of TiSi2 on itself. The slab was cut from the crystal at rev-vdW-DF2's lattice (a = 4.805, b = 8.267, c = 8.541 Å), and is 7.5 Å thick, with its lowest 50% of atoms held and Si and Ti outermost. In rev-vdW-DF2 its surface energy is 10% above that of the lowest face that was tried, (111), at chemical potentials midway between those of the film's equilibria with its two neighbouring solids. In rev-vdW-DF2's tests of this slab with Cl, CO and an adatom, a finer k-mesh than the energies' moved an energy of adsorption by up to 0.01 eV (0.8%), a wider cell (where the site was the same) by 0.008 eV (0.5%), and more held layers by 0.01 eV (0.7%), where the percentages are of those energies' mean size. By rev-vdW-DF2's static energies this ending would take up more Si even at the film's Si-poor limit, so a lone fragment here binds to a face that would probably be partly covered. The film is taken to be this form of the crystal, though it may grow in another, or be amorphous.", "method": "Plane-wave PAW DFT. rev-vdW-DF2 made the structures and vibrations, from starts that learned potentials proposed, and r²SCAN+rVV10, optB88-vdW and RPBE are single points on those structures. optB88-vdW is close kin to rev-vdW-DF2, so their agreement shows little, and RPBE has no dispersion, so it binds large fragments too weakly. A star marks what is adsorbed. Each fragment is alone in its cell on a clean face, where a film that grows is crowded and rough. Energies are electronic, with no zero-point energy unless they say so. The slab is Ti24Si48, with its lowest 36 atoms held, in a cell of 1.11 nm² by 25 Å, with a dipole correction. Its k-mesh is 2×2 shifted for structures and 3×3 shifted for energies, which are extrapolated from a Gaussian smearing of 0.2 eV. Each energy had a search for lower electronic states. rev-vdW-DF2's also tested for a magnet, and the other methods have spin only where it found one. Free molecules and solids were relaxed in rev-vdW-DF2 too, in cells and meshes of their own, and each method has one cutoff for them and the slab. Atoms count as bonded within 1.22 times the sum of their covalent radii plus 0.1 Å, and hollows of different stacking aren't told apart. Wavenumbers are with the slab held still, so by the reduced mass the stretch of a bond to one of its atoms is too low, by up to about half where that atom is much the lighter.", "search": "The learned potential PET-MAD relaxed 112 starts, which were made by docking it at random sites. It then tried 64 changes to the lowest. Another learned potential relaxed 144 more starts. DFT relaxed 5 of the proposed structures.", "known_errors": ["Against 9 binding energies of H, O and small molecules on Ru, Rh and Ir, derived from measurements, the mean absolute error was 0.33 eV (29% of the mean size) in rev-vdW-DF2, 0.49 (43%) in r²SCAN+rVV10, 0.33 (29%) in optB88-vdW and 0.29 (25%) in RPBE. In rev-vdW-DF2, all of them were too strong. RPBE's error is mostly that of NH₃ and two alkanes, which it binds too weakly or not at all. In rev-vdW-DF2, 7 differences between them of over 0.2 eV (0.61 on average) were 25% off, and 100% had the right sign. So rev-vdW-DF2 missed our pass mark (0.2 eV and 25%, with differences under 50% off and 85% right in sign). Trends between faces are barely tested. No measured case had a halogen, a precursor or a large ligand, or was on Mo or a compound.", "In all 26 whole reactions that were checked against tabulated enthalpies (of metal halides, carbonyls and RuO₄), all four methods put the way from the gaseous precursor to the film too far uphill, by a mean 1.6 to 1.9 eV a molecule (47% to 57% of the mean size). Their spread doesn't show this error, and how it's shared among the steps is unknown.", "A random 75 early fragments were searched again, about three times as hard and from another seed. In rev-vdW-DF2 that found a state over 0.1 eV lower (3% of a mean formation energy) in 6 of them, by at most 0.8 eV. The larger ones among them had had about 50 to 65 starts on PET-MAD, where later ones have 112."], "first_starts_that_became_something_else_on_PET-MAD": {"Ti(CH3)Cl* + Cl*": 4, "TiCl2* + CH3*": 3}, "formation_energy_eV": {"reaction": "Ti(solid) + CH4(g) + 2 HCl(g) → Ti(CH3)Cl2* + 1.5 H2(g)", "rev-vdW-DF2": -4.94, "r²SCAN+rVV10": -5.32, "optB88-vdW": -5.15, "RPBE": -3.83, "range": "1.49 eV, 31% of their mean size (0.38 eV without RPBE)", "signs": "agree"}, "in_rev-vdW-DF2": {"bonded": "Ti to 3 Si and 2 Ti; Cl to 1 Ti (×2)", "bonds_to_the_slab_Å": {"Ti1–Si(s)": [2.6, 2.74, 2.83], "Ti1–Ti(s)": [3.1, 3.15], "Cl6–Ti(s)": [2.42], "Cl7–Ti(s)": [2.42]}, "own_bonds_Å": {"Ti1–C2": 2.08, "C2–H3": 1.1, "C2–H4": 1.12, "C2–H5": 1.1, "Ti1–Cl6": 2.38, "Ti1–Cl7": 2.36}, "bader_charge_e": -0.19, "bader_charges_e": {"Ti1": 1.52, "C2": -0.43, "H3": 0.01, "H4": -0.02, "H5": 0.02, "Cl6": -0.66, "Cl7": -0.65}, "work_function_eV": {"clean": 4.38, "with_it": 4.51}, "d_band_centre_of_the_bonded_atoms_when_clean_eV": 0.95, "largest_move_of_a_slab_atom_Å": 0.12, "wavenumbers_cm-1": "59 75 80 102 126 139 180 202 207 212 304 336 413 438 552 1091 1335 1364 2816 2976 3043", "poses_and_their_eV_above_it_on_the_structures_mesh": [["Ti to 3 Si and 2 Ti; Cl to 1 Ti (×2)", 0.0], ["Ti to 3 Si and 2 Ti; C to 1 Ti; H to 1 Ti; Cl to 1 Ti", 0.01], ["Ti to 3 Si and 2 Ti; C to 1 Ti; H to 1 Ti; Cl to 1 Ti", 0.08], ["Ti to 2 Si and 3 Ti; C to 1 Ti; Cl to 1 Ti (×2)", 0.19]], "structure_Å": "Ti1 0.00 0.00 1.73; C2 -1.06 1.37 2.89; H3 -2.14 1.34 2.70; H4 -0.84 0.82 3.84; H5 -0.72 2.41 2.99; Cl6 -0.98 -2.06 2.41; Cl7 2.19 0.54 2.43; Si(s) 0.94 -1.11 -0.59; Si(s) -1.74 0.07 -0.50; Si(s) -0.13 1.93 -0.01; Ti(s) 2.47 0.82 0.05; Ti(s) -1.18 -2.36 0.02"}, "run_times": ["a search for a fragment's poses with the learned potential PET-MAD (79 atoms): 372 s on 16 vCPUs (AMD EPYC).", "relaxations with a learned potential, and not DFT (79 atoms): 28 s on one shared H100.", "rev-vdW-DF2 relaxation of a slab, 6 runs (72 to 79 atoms): 31 to 329 s each on 16 vCPUs (AMD EPYC, Intel Xeon).", "rev-vdW-DF2 single point on a slab, with a search for lower electronic states, 4 runs (72 to 79 atoms): 14 to 780 s each on 16 vCPUs (AMD EPYC, Intel Xeon).", "r²SCAN+rVV10 single point on a slab, with a search for lower electronic states, 2 runs (72 to 79 atoms): 104 to 134 s each on 16 vCPUs (AMD EPYC).", "optB88-vdW single point on a slab, with a search for lower electronic states, 2 runs (72 to 79 atoms): 31 to 41 s each on 16 vCPUs (AMD EPYC).", "RPBE single point on a slab, with a search for lower electronic states, 2 runs (72 to 79 atoms): 40 to 64 s each on 16 vCPUs (Intel Xeon).", "rev-vdW-DF2 force constants of an adsorbate by finite differences in the DFT code, 2 runs (79 atoms): 395 to 496 s each on 16 vCPUs (Intel Xeon)."]}